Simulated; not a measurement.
{"formula": "La2Mg3Ni2Al", "space_group": "Cm", "property": "optical response and colour of a metal", "method": {"name": "r²SCAN", "program": "dft", "known_error": "In our tests on 21 metals, its reflectance near 633 nm missed the measured one by 4 percentage points in the median, but by 19 to 28 in copper, TiN and AuAl₂, and in an earlier test by 38 in VN."}, "notes": ["The spectrum is that of independent particles, without local fields or spin–orbit coupling. The free electrons' damping isn't calculated, but taken as 0.1 eV. The transitions between bands are smeared by 0.1 eV, and their lifetimes, which would smooth peaks and dips, are left out.", "A reflectance is a flat surface's at normal incidence, and the colour is that of its mirror reflection in daylight. They and ε are means over polarisations. The film is free-standing and has that mean ε, and the sunlight is AM1.5G. The sphere is far smaller than the wavelength, and a value for a range is a mean over photon energy.", "r²SCAN misplaces the f levels of La, so the transitions from or to them are unreliable.", "The lowest plasmon is taken as the first energy at which ε₁ rises through zero with an ε₂ under 2, or under 5 if that zero is sharp. The strongest peak of energy loss can lie far higher. Over 8 eV ε₁ often grazes zero, so the plasmon can be many eV wide, and another zero could have counted. Its energy hasn't been tested against measurement."], "values": {"unscreened_plasma_energy_of_free_electrons_eV": 2.62, "least_unscreened_plasma_energy_over_polarisations_eV": 1.97, "polarisation_of_plasmon_and_onset": "in the direction in which the crystal conducts best", "lowest_plasmon_eV": 12.05, "interband_onset_eV": null, "reflectance_percent": {"450 nm": 59, "550 nm": 59, "633 nm": 59, "650 nm": 59}, "permittivity_at_633_nm": {"ε1": -2.1, "ε2": 26}, "interband_ε2": {"0.5 eV": 71, "0.75 eV": 44, "1 eV": 32, "1.25 eV": 24, "1.5 eV": 26, "2 eV": 26, "3 eV": 11, "5 eV": 5.0}, "plasmonic_quality_−ε1/ε2_at_633_nm": 0.08, "colour_CIELAB": {"L*": 82, "a*": -1, "b*": 0, "C*": 1}, "sunlight_absorbed_by_an_opaque_piece_percent": 40, "daylight_through_a_10_nm_film_percent": 19, "width_of_hyperbolic_range_eV": 0.0, "absorption_of_a_small_sphere_in_water_um2_per_um3": {"400 to 700 nm": 16, "700 to 1350 nm": 5.1}, "mean_interband_ε2_from_800_to_2500_nm": 36}, "structure": {"cell": {"a": 9.962, "b": 4.376, "c": 7.843, "beta": 90.43}, "sites": [["La", "2a", 0, 0, 0], ["La", "2a", 0.1042, 0, 0.5156], ["Mg", "2a", 0.3905, 0, 0.3068], ["Mg", "2a", 0.3907, 0, 0.7013], ["Mg", "2a", 0.7083, 0, 0.1963], ["Ni", "2a", 0.2556, 0, 0.985], ["Ni", "2a", 0.8264, 0, 0.5197], ["Al", "2a", 0.7117, 0, 0.811]], "relaxed_in": "r²SCAN", "starting_structure": "a calculated one from the Open Quantum Materials Database"}, "ground_state": {"method": "r²SCAN", "program": "dft", "energy_above_hull_meV_per_atom": 17, "magnetic_order": "none"}, "notes_on_the_results": {"notes": ["The free electrons' plasma energy is 2.62 eV (3.4 along b, 2.2 at 10° from c and 2.0 nearly perpendicular to the bc plane). The plasmon is given for light polarised in the direction in which the crystal conducts best. With the transitions between bands, the lowest plasmon lies at 12.05 eV, where that polarisation's ε₁ rises through zero and ε₂, with the free electrons' part, is 0.50.", "For light polarised in the direction in which the crystal conducts best, the ε₂ of the transitions between bands is already over 1 at 0.3 eV, the lowest energy that is looked at, so no onset is given. A clear window, in which it stays under 1 just above the plasmon, is looked for only where the plasmon lies under 5 eV.", "At 633 nm, by axis, ε is −5.0 + 19i along b, −3.0 + 35i at 10° from a and 1.7 + 24i nearly perpendicular to the ab plane. Depending on the polarisation, the reflectance runs from 56 to 64%, a contrast of 8 points.", "The absorption of a small sphere of it in water has no strong, clear peak between 0.5 and 5 eV, but rises to 102 μm² per μm³ by 5 eV. The sphere's plasmon needs ε₁ near −3.5 and a small ε₂.", "From 0.3 eV, the lowest energy that is looked at, to 2.01 eV, ε₁ is negative for one polarisation and positive for another. But to count as hyperbolic it has to be larger in size than ε₂ in both, and no such range is 0.05 eV wide. Within that stretch it comes nearest at 0.30 eV, where ε is −65 + 158i along b and 38 + 91i nearly perpendicular to the bc plane."]}, "run_times": {"this_property": ["r²SCAN single point with independent-particle optics (8 atoms, 360 k-points, 130 bands, k·p interpolation between the k-points): 3.3 min on 4 vCPUs (AMD EPYC)."]}}